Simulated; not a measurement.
{"formula": "BaCeO3", "space_group": "Pnma", "property": "refractive index and optical absorption", "method": {"name": "r²SCAN by independent particles, moved to HSE06's gap, without excitons, local fields, phonons or spin–orbit coupling", "program": "dft", "known_error": "In our tests on 54 crystals with direct gaps over 1.2 eV, it missed the refractive index measured below the gap by 3% on average, while Abbe numbers were about a quarter too high, and absorption near the edge was often only half the measured."}, "notes": ["r²SCAN misplaces the f levels of Ce, so the transitions from or to them are unreliable.", "The onsets share the error of HSE06's gap. In our three tests on gaps that end in an empty f level, HSE06 without spin–orbit coupling lay 0 to 1.1 eV above the measured optical gap.", "The remaining notes are on the crystal's structure and ground state.", "The gap in r²SCAN is typically 20 to 30% too narrow, by our tests."], "caution": "Some of these results are doubtful; see the notes after them.", "structure": {"cell": {"a": 6.238, "b": 8.799, "c": 6.249}, "sites": [["Ba", "4c", 0.0228, 0.25, 0.4927], ["Ce", "4a", 0, 0, 0], ["O", "4c", 0.4827, 0.25, 0.5789], ["O", "8d", 0.2215, 0.5427, 0.7224]], "relaxed_in": "r²SCAN", "starting_structure": "a measured one from the Crystallography Open Database"}, "values": {"refractive_index_at_long_wavelengths": 2.06, "electronic_permittivity": 4.24, "refractive_index_at_589_nm": 2.12, "refractive_index_at_589_nm_by_polarisation": {"along a": 2.11, "along b": 2.11, "along c": 2.13}, "birefringence_at_long_wavelengths": 0.019, "birefringence_at_589_nm": 0.02, "abbe_number": 25, "onset_of_direct_absorption_at_1_per_μm_eV": 4.43, "onset_above_band_gap_eV": 0.3, "onset_of_direct_absorption_at_10_per_μm_eV": 4.63, "direct_absorption_at_589_nm_per_μm": 0, "efficiency_of_an_ideal_solar_cell_0.5_μm_thick_by_direct_absorption_percent": 0.0}, "measured": ["The measured optical gap is 4.1 eV, at an unstated temperature, by optical absorption spectroscopy, taken here to be of the form with space group Pnma (quoted by Swift et al., Physical Review B, 2015).", "A measured optical gap includes the effect of vibrations, which usually narrow it, by as much as 1 eV in the widest gaps. The exciton's binding lowers it too, and only some calculations include that. It can lie above a calculated one where the gap is indirect or forbidden, or where it is read from a Tauc plot, which depends on the kind of transition that is assumed."], "ground_state": {"method": "r²SCAN", "program": "dft", "energy_above_hull_meV_per_atom": 0, "magnetic_order": "none"}, "notes_on_the_results": {"notes": ["Every transition is moved up by 1.62 eV, which makes the least direct gap 4.13 eV, as in HSE06. That is also its band gap.", "The transition across r²SCAN's least direct gap, at Γ, is forbidden or nearly so: its Kane energy 2|p|²/m is under 0.01 eV. The first transition at that point whose mean Kane energy is 1 eV or more lies 1.88 eV higher.", "Direct absorption that is under 1 per μm, but can still matter in a thick piece, begins at the least direct gap of 4.13 eV.", "The polarisations' onsets lie close together: their spread, from where one reaches 1 per μm to where all do, is 0.04 eV.", "Up to 11 eV, the mean ε₂, smoothed by 0.1 eV, has peaks of 5.5 at 5.5 eV and 6.2 at 8.9 eV.", "Spin–orbit coupling, which is left out, narrows the least direct gap by 0.28 eV, and may move the onsets by as much."]}, "run_times": {"this_property": ["HSE06 single point with band energies (20 atoms, 36 k-points, bands at 6 k-points): 2.8 min on 16 vCPUs (AMD EPYC).", "r²SCAN single point with independent-particle optics (20 atoms, 72 k-points, 36-point k-mesh for the optics, 217 bands, k·p interpolation between the k-points): 2.9 min on 4 vCPUs (AMD EPYC).", "r²SCAN single point with independent-particle optics (20 atoms, 72 k-points, 1 k-point for the optics, 103 empty bands): 39 s on 4 vCPUs (AMD EPYC).", "Together these used 58 vCPU-minutes."]}}